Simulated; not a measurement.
{"formula": "BiInF4", "space_group": "I4_1/amd", "property": "effective masses", "method": {"name": "r²SCAN without spin–orbit coupling or phonons, as the bare bands' conductivity masses, averaged over each edge's carriers at 300 K", "program": "The DFT code and BoltzTraP2 26.3.1"}, "notes": ["A carrier's mass is the harmonic mean over directions.", "The distance to the next band is the least at one k-point, among the states within 0.1 eV of the edge.", "Spin–orbit coupling on its heavy atoms can change the masses markedly.", "Coordinates of k are in the reciprocal axes of the conventional cell.", "The remaining notes are on the crystal's structure and ground state.", "Without spin–orbit coupling, the gap in r²SCAN of a compound of Pb, Bi or Po can be far wider than the real one, as it is in PbTe and Bi₂Te₃.", "With spin–orbit coupling a gap in r²SCAN is usually too narrow, so it needn't be nearer the real one than the gap without."], "caution": "Some of these results are doubtful; see the notes after them.", "structure": {"origin_choice": 2, "cell": {"a": 6.113, "c": 11.051}, "sites": [["Bi", "4a", 0, 0.75, 0.125], ["In", "4b", 0, 0.25, 0.375], ["F", "16f", 0.2036, 0, 0]], "relaxed_in": "r²SCAN", "starting_structure": "a calculated one from the Alexandria database"}, "values": {"electron_mass_mₑ": 0.66, "electron_masses_by_direction_mₑ": {"in the ab plane": 0.67, "along c": 0.63}, "electron_density_of_states_mass_mₑ": 1.1, "effective_density_of_conduction_states_at_300_K_per_cm3": 2.9e+19, "conduction_bottom_at": "zone-boundary point k = (0, 0, 1)", "distance_to_the_next_conduction_band_eV": 0.0, "hole_mass_mₑ": 3.1, "hole_masses_by_direction_mₑ": {"in the ab plane": 4.3, "along c": 2.0}, "hole_density_of_states_mass_mₑ": 3.1, "effective_density_of_valence_states_at_300_K_per_cm3": 1.4e+20, "valence_top_at": "Γ", "distance_to_the_next_valence_band_eV": 0.64}, "ground_state": {"method": "r²SCAN", "program": "dft", "energy_above_hull_meV_per_atom": 205, "magnetic_order": "none"}, "notes_on_the_results": {"notes": ["Two bands meet at the conduction bottom, to within 5 meV."], "on_the_method": {"known_error": "We have no test on bands as narrow as its holes', whose masses depend strongly on the functional, and whose real carriers often hop as small polarons."}}, "run_times": {"this_property": ["r²SCAN single point with band energies, 2 runs (12 atoms, 75 k-points): 6 s (bands at 11 k-points) and 11 s (bands at 30 k-points) on 4 vCPUs (AMD EPYC).", "r²SCAN single point with band energies, 4 runs (12 atoms, 75 k-points): from 9 s (bands at 156 k-points) to 13 s (bands at 320 k-points) on 16 vCPUs (AMD EPYC), summing to 48 s.", "BoltzTraP2, band interpolation and Boltzmann transport (12 atoms, 5 bands, 335 irreducible k-points): 11 s on 4 vCPUs (AMD EPYC).", "Together these used 15 vCPU-minutes."]}}